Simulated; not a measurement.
{"property": "adsorption energy", "adsorbate": "InCl3", "adsorbate_name": "indium trichloride", "adsorbate_formula": "Cl3In", "surface": "Ir(111), with a quarter layer of O in fcc hollows (2×2)", "series": ["Adsorption of the compounds MCl3 on Ir(111), with a quarter layer of O in fcc hollows (2×2), changing the central atom M"], "definition": "The energy of the slab with one adsorbate, less those of the relaxed clean slab and the free adsorbate, so that a negative one means binding. It has no zero-point, thermal or spin–orbit term.", "method": "Plane-wave PAW DFT, with a dipole correction and Gaussian smearing of 0.2 eV, extrapolated to none. r²SCAN+rVV10 relaxed the slabs at a cutoff of 570 eV with a shifted 2×2 mesh, and their energies are single points with a shifted 3×3 mesh. rev-vdW-DF2 and vdW-DF2 each relaxed the lowest structure and its references again, with no search of its own (so a looser form may be lower in it) and with the slab scaled to its own lattice, at 510 eV (570 for vdW-DF2). The free adsorbate is in a box, at Γ with 0.01 eV of smearing. The DFT code's cutoffs are the middle of a smooth edge, and its single points have its search for lower electronic states. The slab's runs have no spin.", "slab": "The slab was cut from the bulk crystal, with 4 atomic layers. The lowest 2 are held at the bulk's places. Its cell has 64 Ir and 4 O, and one adsorbate on one side, which is 0.98 per nm².", "search": "The learned potential PET-MAD with D3 and another learned potential proposed poses from 208 starts and 48 further moves. DFT took a few steps in 10 trials, and went on to relax 2. The search was for the whole molecule, and didn't look for its reactions, whose products may lie much lower. Starts were put in contact, so a barrier may lie between the gas and a structure here.", "known_errors": "This sort of face wasn't checked against measurements. On others r²SCAN+rVV10 mostly bound small adsorbates too strongly, with mean errors of 23% for atoms, radicals and CO on bare metals, 31% for other molecules there and 41% on bare conducting compounds. Against the RPA on its own structures, on Cu, Ru, Mo and TiN, r²SCAN+rVV10 bound molecules more strongly by 0.42 eV on average (44%, in 38 cases), and atoms and radicals by 0.45 eV (12%, in 17). rev-vdW-DF2 did so by 21% and 13%. In 70 random cases, two searches that were at least as thorough as this one differed by over 0.05 eV in five (by up to 1.2 eV, or about 50%), and in a sixth only one of them found a minimum with the molecule whole. So a lower structure is missed in a few per cent or more. In 25 cases, 1.3 to 2 times the area moved the energy by 0.02 eV on average (1%), and 0.19 at most. On ten metallic faces two more held layers moved CO's and O's energies by 0.06 eV on average (2%), and by 0.13 at most. ", "notes": ["The energies count from a single molecule, but its vapour can be largely dimers or larger clusters, from which it would bind less strongly."], "doubts": ["Some of these results are doubtful; see the notes after them."], "adsorption_energy_eV": {"r²SCAN+rVV10": -2.88, "rev-vdW-DF2": -2.51, "vdW-DF2": null}, "why_null": {"vdW-DF2": "It didn't keep this form in that functional. It is split into ClIn (bonded to the surface's Ir) and 2 × Cl (bonded to the surface's Ir). Within the adsorbate 2 In–Cl bonds opened."}, "agreement": "The 2 functionals agree on the sign. They span 0.37 eV, or 13% of r²SCAN+rVV10's value.", "in_r²SCAN+rVV10": {"geometry": {"about": "A bond here is a distance within 0.4 Å of the sum of two covalent radii, or 0.3 Å with H.", "binding": "Its In is bonded to 3 Ir of the surface; 2 of its Cl are each bonded to 1 Ir of the surface.", "bonds_to_the_surface": {"adsorbate In (which had bonds to 3 Cl) to surface Ir (which had 1 O among its neighbours)": {"ang": [2.66, 2.88, 2.89], "bond_index_ICOBI": [0.34, 0.25, 0.24]}, "adsorbate Cl (which had bonds to 1 In) to surface Ir": {"ang": [2.38, 2.38], "bond_index_ICOBI": [0.41, 0.41]}}, "height_of_its_lowest_In_over_the_outermost_O_ang": 1.11, "its_most_changed_bonds_free_and_adsorbed_ang": {"In–Cl": [[2.298, 2.785], [2.298, 2.783], [2.298, 2.296]]}, "angles_free_and_adsorbed_deg": {"at its bonded In": [[120.0, 120.0, 120.0], [98.3, 98.3, 128.2]]}, "largest_move_in_the_slab_but_for_H_ang": {"Ir": 0.09}, "shortest_distance_to_its_periodic_images_ang": 5.84}, "parts_of_the_energy_eV": {"straining_the_slab": 0.2, "straining_the_adsorbate": 2.46, "between_its_periodic_images_without_the_slab": 0.0, "joining_the_two_in_those_shapes": -5.54}, "rVV10's_term_within_the_whole_eV": -0.72, "bader_charges_e": {"net_on_the_adsorbate's_atoms": -0.09, "at_its_closest_bonds_before_and_after": {"adsorbate Cl (which had bonds to 1 In)": [-0.54, -0.46], "surface Ir": [-0.06, 0.12], "adsorbate In (which had bonds to 3 Cl)": [1.62, 1.34], "surface Ir (which had 1 O among its neighbours)": [0.23, 0.09]}}, "dipole_of_the_free_adsorbate_debye": 0.0, "work_function_clean_and_covered_eV": [5.76, 6.26], "d_band_centre_of_the_clean_site_from_the_fermi_level_eV": {"Ir": -2.52}, "vibrations": {"about": "Harmonic and unscaled. The slab is fixed but for atoms bonded to the adsorbate (unless 6.5 or more times as heavy as their partner), so some modes are partly the slab's. The zero-point change is with all of it fixed. The adsorbed list has only modes with over 12% of their kinetic energy on the adsorbate. Modes against the surface are rough, and those under 100 cm⁻¹ aren't listed.", "free_per_cm": [392, 392, 344], "adsorbed_per_cm": [383, 277, 274, 176, 150, 135, 128, 122, 116, 116, 114, 102], "change_of_zero_point_energy_on_adsorption_eV": 0.02}, "other_relaxed_structures": [{"binding": "Its In is bonded to 1 Ir and 1 O of the surface; 2 of its Cl are each bonded to 1 Ir of the surface. Within the slab 1 Ir–O bond opened.", "closest_bonds": ["adsorbate In (which had bonds to 3 Cl) to surface Ir (which had 1 O among its neighbours), 2.64 Å", "adsorbate Cl (which had bonds to 1 In) to surface Ir, 2.36 Å"], "energy_from_the_same_zero_eV": -2.38}], "structure": {"about": "In Å, from the slab's nearest atom, with z along the outward normal.", "cell_ang": [[10.844, 0.0, 0.0], [-5.422, 9.391, 0.0], [0.0, 0.0, 29.0]], "adsorbate": ["In -2.71 -1.26 2.30", "Cl -5.22 -0.05 2.37", "Cl -0.21 -0.04 2.37", "Cl -2.71 -2.15 4.41"], "nearest_atoms_of_the_slab": ["Ir 0.00 0.00 0.00", "Ir -5.41 0.00 0.00", "Ir -2.71 -0.04 -0.07", "Ir -4.02 -2.36 -0.02", "Ir -1.39 -2.36 -0.02", "O -2.71 1.64 1.17", "O -5.46 -3.15 1.20", "O 0.04 -3.16 1.21", "O -8.13 1.57 1.17", "Ir -1.29 2.41 -0.03", "Ir -4.12 2.41 -0.03", "Ir -6.84 -2.33 -0.02", "Ir 1.42 -2.33 -0.03", "Ir -6.71 2.39 -0.03", "Ir 1.30 2.39 -0.03", "Ir -8.13 -0.08 -0.03"]}}, "as_the_other_functionals_relaxed_it": {"rev-vdW-DF2": {"lattice_longer_by_percent": 0.6, "bond_from_its_In_to_Ir_ang": 2.69}}, "orbital_levels_from_the_vacuum_eV": {"about": "An empty level within 1.2 eV of the vacuum is left out.", "r²SCAN+rVV10": {"free_adsorbate": {"highest_filled": -8.33, "lowest_empty": -3.54}}}, "notes_on_the_results": {"doubts": ["It counts as whole, but has 2 In–Cl bonds stretched by over 18%, and so has gone part of the way to a reaction."]}, "runs_below": "They are those on the slab with its adsorbate, and any that ran out of memory. The references' had like inputs, and are left out with their warnings. The first steps were stopped after six on purpose, which the DFT code can call a failure.", "run_times": ["relaxations with a learned potential, and not DFT (72 atoms): 14 s on one shared H100.", "search for poses with the learned potential PET-MAD-S 1.6.0 and D3 (72 atoms): 716 s on 16 vCPUs (AMD EPYC).", "r²SCAN+rVV10 first steps from several poses in the DFT code, 3 runs (72 atoms): 1,483 to 1,586 s each on 8 vCPUs (Intel Xeon).", "r²SCAN+rVV10 relaxation (72 atoms): 151 s on 8 vCPUs (Intel Xeon).", "r²SCAN+rVV10 forces at displaced structures, for vibrations, in the DFT code (72 atoms): 7,096 s on 8 vCPUs (Intel Xeon).", "r²SCAN+rVV10 single point, 2 runs (72 atoms): 308 to 999 s each on 8 vCPUs (AMD EPYC).", "rev-vdW-DF2 relaxation (72 atoms): 173 s on 8 vCPUs (AMD EPYC).", "rev-vdW-DF2 single point (72 atoms): 112 s on 8 vCPUs (AMD EPYC).", "vdW-DF2 relaxation (72 atoms): 332 s on 8 vCPUs (AMD EPYC).", "vdW-DF2 single point (72 atoms): 213 s on 16 vCPUs (Intel Xeon)."]}